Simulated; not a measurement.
{"formula": "Ca3Si", "space_group": "Pnma", "property": "relaxed structure and formation energy", "method": {"name": "r²SCAN", "program": "dft", "known_error": "On alloys and other crystals with few anions or none in our tests, it missed measured formation enthalpies by 0.05 eV per atom and volumes by 1.5% on average. Its competing phases and elements may have used any of our builds. Put on one zero, their energies agreed within 0.13 meV per atom in nine of ten, but about one magnetic run in fifty ended in another state."}, "notes": ["A learned potential took the relaxation's first steps, and DFT finished it. No distortion of lower symmetry was looked for, except any that an order of spins or orbitals brings, so the crystal may be unstable against one.", "The hull is built from a list of measured and predicted phases of these elements, in the same method. Most of those were relaxed by a learned potential and then loosely by DFT, which in a few left the potential's cell as it was.", "A label such as Ca1 counts that element's sites, in the structure's order.", "The formation energy is relative to fcc Ca and diamond Si.", "Our list of phases has no other structure of this formula, so none was compared."], "caution": "Some of these results are doubtful; see the notes after them.", "values": {"formation_energy_eV_per_atom": -0.335, "energy_above_hull_meV_per_atom": 73, "cohesive_energy_eV_per_atom": 3.06, "band_gap_eV": 0.0, "states_at_fermi_level_per_eV_per_atom": 0.23, "unenhanced_sommerfeld_coefficient_mJ_per_K2_per_mol_of_atoms": 0.55, "density_g_per_cm3": 1.94, "volume_Å3_per_atom": 31.78, "magnetic_order": "none", "dimensions_of_bonding": 3, "is_polar": false, "nearest_neighbours_Å": {"Ca–Si": 2.98}, "neighbours": {"Ca1": "2 Si at 2.98 and 3.03 Å (131° apart) and 8 Ca at 3.64 to 3.88 Å", "Ca2": "3 Si (1 at 3.03, 1 at 3.17 and 1 at 3.37 Å) and 8 Ca at 3.64 to 3.88 Å", "Si": "8 Ca at 2.98 to 3.37 Å [1 more Ca at 4.04 Å]"}, "lowest_mixture_of_other_formulas": [{"formula": "Ca2Si", "space_group": "Pnma", "share_of_atoms": 0.75, "formation_energy_eV_per_atom": -0.544, "structure_is_from": "the Materials Project"}, {"formula": "Ca", "share_of_atoms": 0.25}], "energy_above_that_mixture_meV_per_atom": 73}, "structure": {"cell": {"a": 7.795, "b": 9.72, "c": 6.712}, "sites": [["Ca", "4c", 0.0349, 0.25, 0.1144], ["Ca", "8d", 0.1768, 0.0591, 0.677], ["Si", "4c", 0.3948, 0.25, 0.9649]], "relaxed_in": "r²SCAN", "before_relaxation": {"source": "a calculated one from the Alexandria database", "space_group": "Pnma", "cell": {"a": 7.824, "b": 9.744, "c": 6.662}, "sites": [["Ca", "4c", 0.0336, 0.25, 0.1158], ["Ca", "8d", 0.1764, 0.0596, 0.6739], ["Si", "4c", 0.3915, 0.25, 0.9602]]}}, "notes_on_the_results": {"notes": ["The states at the Fermi level are averaged over about 0.1 eV. Its bands overlap so little that this average may be what gives it most of them, so they and the Sommerfeld coefficient are only rough.", "No moments survive from a start with parallel spins.", "It has no gap, as the valence and conduction bands overlap, by at least 0.04 eV."]}, "run_times": {"relaxation_and_ground_state": ["The learned potential PET-MAD, first guess at the structure, which DFT may not use (16 atoms): 15 s on 4 vCPUs (AMD EPYC).", "r²SCAN single point, 2 runs (16 atoms): 18 s (72 k-points, light settings) and 58 s (24 k-points, spin-polarised) on 4 vCPUs (Intel Xeon).", "r²SCAN single point, 2 runs (16 atoms): 9 s (180 k-points) and 10 s (72 k-points, spin-polarised, light settings) on 16 vCPUs (AMD EPYC).", "r²SCAN relaxation (16 atoms, 72 k-points, 6 steps): 15 s on 16 vCPUs (AMD EPYC).", "r²SCAN single point with band energies, 3 runs (16 atoms, 96 k-points): from 9 s (bands at 7 k-points) to 19 s (bands at 115 k-points) on 16 vCPUs (AMD EPYC), summing to 39 s.", "Together these used 26 vCPU-minutes."]}}